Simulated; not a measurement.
{"capacitor": "A film of polar (Pca2₁) Hf₀.₅Zr₀.₅O₂ (001), 8 cation planes thick, at the polar bulk's lattice, between Mo(110) electrodes, with Sn in place of all the outermost cations at the top face", "model": "It's a periodic stack at 0 K, which starts as one domain with abrupt, coherent interfaces, though the search may move their outermost anions. One slab of the electrode joins the film's top to the next image's bottom, which shorts the capacitor. The cell's area is 79.2 Å², each plane has 6 of the film's cations, and the electrodes are strained onto it. The alloy is one ordered arrangement, with the same composition in every layer, so its gap can differ from a random alloy's. Unless a change is named, the film starts stoichiometric, with each face ending in half of a plane of O, one for each outermost cation. Polarisation is counted from the cubic fluorite's, with every O kept between its two planes of cations.", "method": "Plane-wave PAW DFT in VASP 6.6.1 at 520 eV, with 2 irreducible k-points, Gaussian smearing of 0.15 eV and no spin. For each face the learned potential PET-MAD proposed structures, from a basin-hopping search of the registry and the outermost atoms' places, at one orientation of the electrode. Where it found several low ones, they were ranked by three DFT steps each, in a film of 6 cation planes whose middle was held as in the bulk. The whole stack's atoms and its third cell vector were then relaxed in r²SCAN+rVV10, with PET-MAD proposing the steps. Every other method is a single point on that structure. A barrier is the distance from the Fermi level to the film's band edge, extrapolated to its outermost cations along the straight line of the electrostatic potential at its middle's atoms, whose slope is the field. In a polar (001) fluorite that line is fitted with a tail from each face, which falls to 31% a plane, so its field is the one that the middle would have without the faces' distortions. r²SCAN+rVV10's edges are those of a crystal that repeats the film's middle, on a Γ-centred mesh and without spin–orbit coupling. Each other method's edges are those, moved by its difference from r²SCAN+rVV10 in the bulk. r²SCAN+rVV10, PBEsol, LDA and RPBE, whose gaps are too small, are each self-consistent in the whole stack. The values with HSE06's edges keep r²SCAN+rVV10's potential and Fermi level in the stack. The polarisation is the Berry phase of the crystal that repeats the middle, and the displacement field adds the electrons' response to the film's field, by PBEsol's optical permittivity. A layer's offset is null where it lacks a fifth or more of the bulk's anions. A contact is a pair within 1.2 times the sum of its covalent radii, and isn't a bond where anions lie between two metals.", "known_errors": "These ideal interfaces miss our marks against measured ones, which are rough, oxidised and full of defects. Our 52 barriers with HSE06's edges are a mean of 0.6 eV (28%) off, counting three that we couldn't calculate as wholly wrong, and their changes between electrodes 0.47 eV (94%), with 71% of signs right. In GaN the Fermi level always came out too near the valence band, by up to 1.2 eV. In our own tests, HSE06 in the whole stack differed from its edges alone by a mean of 0.15 eV, and by up to 0.7 (25%). An electrode twice as thick moved two stacks' barriers by up to 0.07 eV (3%), and Quantum ESPRESSO matched VASP's PBEsol barriers to a mean of 0.01 eV (under 1%). The barriers' changes on switching also miss our mark. Eight are a mean of 0.7 eV (130%) from measured ones, which is worse than guessing no change. SrRuO₃'s screening length on BaTiO₃ is 2.1 and 3.4 times two measured ones. An electrode twice as thick moved two stacks' changes by 0.05 eV (14 and 10%). The four built-in voltages that we checked against measurements were a mean of 1.3 V (about 190%) off, and two had the wrong sign. These energies have no measured values to be checked against. Faces of nearly the same energy can have very different barriers, and the search can miss a lower one. Between HfO₂, Hf₀.₅Zr₀.₅O₂ and ZrO₂ on one electrode, beyond the usual shift between those films, 30% of the barriers differed by over 0.25 eV (14% of their mean), and the worst by 2.5 eV, which can reverse the change on switching. So such a difference may come from the face that was found, and not from the film or electrode.", "numerical_checks": {"polarised_upwards": "The relaxation took 8 DFT points, and left a largest force of 0.022 eV/Å. With the faces' tails fitted, r²SCAN+rVV10's voltage across the film, as the top's barrier less the bottom's, is 0.06 V, where a plain line gives -0.14. A single point with spin ended with no moment over 0.05 µB. A finer k-mesh moves PBEsol's barriers by up to 0.016 eV (0.4% of its gap), and the voltage across the film from 0.174 to 0.144 V (by 18%).", "polarised_downwards": "The relaxation took 7 DFT points, and left a largest force of 0.030 eV/Å. With the faces' tails fitted, r²SCAN+rVV10's voltage across the film, as the top's barrier less the bottom's, is 0.88 V, where a plain line gives 1.11. A single point with spin ended with no moment over 0.05 µB. A finer k-mesh moves PBEsol's barriers by up to 0.026 eV (0.6% of its gap), and the voltage across the film from 0.849 to 0.836 V (by 2%)."}, "doubts": ["Some of these results are doubtful; see the notes after them."], "the_film's_bulk": {"lattice": "stress-free", "atoms_in_its_cell": 12, "that_cell's_r²SCAN+rVV10_edges_A": [5.245, 5.035, 5.057], "angles_deg": [90.0, 90.0, 90.0], "gaps_eV": {"r²SCAN+rVV10": 4.59, "PBEsol": 4.03, "LDA": 3.97, "RPBE": 4.14, "TASK": 5.33, "HSE06": 5.75}, "the_polar_phase's_r²SCAN+rVV10_polarisation_across_the_film_uC_per_cm2": 54.7, "its_PBEsol_optical_permittivity": 5.22}, "the_electrodes": {"crystal": "bcc Mo", "face": "Mo(110)", "r²SCAN+rVV10_bulk_a_b_c_A": [3.14, 3.14, 3.14], "principal_strains_to_fit_the_film_percent": [2.6, 0.7], "atomic_planes": 5, "atoms_in_its_first_plane": {"Mo": 11}}, "on_switching": {"about": "Each polarity has its own lowest interfaces, so these include any change in their bonding or registry, which a real electrode may not follow. The effective screening length is ε₀ times the barrier's change over the displacement field's, and is negative where that bonding outweighs the imperfect screening.", "the_bottom_electrode": {"electron_barrier_with_the_polarisation_pointing_away_less_towards_it_eV": {"r²SCAN+rVV10": 0.13, "PBEsol": 0.1, "LDA": 0.11, "RPBE": 0.1, "the_methods_agree_in_sign": "yes", "PBEsol_on_a_finer_k-mesh": 0.09}, "r²SCAN+rVV10_effective_screening_length_A": 0.012}, "the_top_electrode": {"electron_barrier_with_the_polarisation_pointing_away_less_towards_it_eV": {"r²SCAN+rVV10": 0.7, "PBEsol": 0.58, "LDA": 0.58, "RPBE": 0.6, "the_methods_agree_in_sign": "yes", "PBEsol_on_a_finer_k-mesh": 0.6}, "r²SCAN+rVV10_effective_screening_length_A": 0.063}, "built-in_voltage_as_the_top's_electron_barrier_less_the_bottom's_interpolated_to_no_displacement_field_V": {"r²SCAN+rVV10": 0.53, "PBEsol": 0.56, "LDA": 0.58, "RPBE": 0.55, "the_methods_agree_in_sign": "yes"}, "mean_of_the_two_electron_barriers_upwards_less_downwards_eV": {"r²SCAN+rVV10": -0.29, "PBEsol": -0.24, "LDA": -0.24, "RPBE": -0.25, "the_methods_agree_in_sign": "yes"}, "energy_polarised_upwards_less_downwards_J_per_m2": {"r²SCAN+rVV10": -0.72, "PBEsol": -0.75, "LDA": -0.74, "RPBE": -0.82, "the_methods_agree_in_sign": "yes", "PBEsol_on_a_finer_k-mesh": -0.78}, "r²SCAN+rVV10_voltage_on_the_top_electrode_that_would_make_both_equally_stable_to_first_order_V": 0.74}, "what_the_change_does": {"about": "These are against the same capacitor with no change. The changed face was searched afresh, so they include any change in its reconstruction or registry, which can outweigh a small change's own effect.", "without_the_change": "It stays polar, with 98% of the bulk's polarisation across its middle.", "polarised_upwards": {"outcome": "It stays polar, with 102% of the bulk's polarisation across its middle.", "shift_of_the_top's_electron_barrier_eV": {"the_methods_agree_in_sign": "yes"}}, "polarised_downwards": {"outcome": "It stays polar, with 81% of the bulk's polarisation across its middle.", "shift_of_the_top's_electron_barrier_eV": {"r²SCAN+rVV10": 0.81, "PBEsol": 0.79, "LDA": 0.82, "RPBE": 0.79, "the_methods_agree_in_sign": "yes"}}}, "polarised_upwards": {"outcome": "It stays polar, with 102% of the bulk's polarisation across its middle.", "between_the_outermost_cation_planes_A": 17.63, "barriers_at_the_bottom_and_top_eV": {"HSE06's edges on r²SCAN+rVV10's line-up": {"for_electrons": [2.05, 2.1], "for_holes": [3.74, 3.68]}, "r²SCAN+rVV10": {"for_electrons": [1.62, 1.68], "for_holes": [3.01, 2.95]}, "PBEsol": {"for_electrons": [1.37, 1.54], "for_holes": [2.7, 2.52]}, "LDA": {"for_electrons": [1.32, 1.51], "for_holes": [2.69, 2.5]}, "RPBE": {"for_electrons": [1.43, 1.58], "for_holes": [2.74, 2.6]}, "PBEsol_on_a_finer_k-mesh": {"for_electrons": [1.38, 1.52], "for_holes": [2.68, 2.54]}}, "upward_field_in_the_film_MV_per_cm": {"r²SCAN+rVV10": 0.3, "PBEsol": 1.0, "LDA": 1.1, "RPBE": 0.8}, "r²SCAN+rVV10_in_the_middle": {"upward_polarisation_of_its_structure_at_no_field_uC_per_cm2": 55.7, "upward_displacement_field_uC_per_cm2": 55.8, "strain_across_the_film_percent": -0.2}, "r²SCAN+rVV10_cation_planes_from_the_bottom": {"height_A": [0.0, 2.5, 5.04, 7.57, 10.09, 12.61, 15.14, 17.63], "cations'_offset_above_their_layer's_anions_A": [null, 0.28, 0.29, 0.3, 0.3, 0.3, 0.3, null], "that_offset_in_the_bulk_A": [0.29, 0.29, 0.29, 0.29, 0.29, 0.29, 0.29, 0.29], "states_at_the_Fermi_level_per_eV_and_cation": [0.089, 0.0046, 0.00025, 2.7e-05, 0.00017, 0.0017, 0.015, 0.13], "cations'_mean_Bader_charge_e": [2.45, 2.67, 2.67, 2.67, 2.67, 2.67, 2.66, 1.39]}, "r²SCAN+rVV10_interfaces": {"bottom": {"outermost_cations_to_the_electrode's_first_plane_A": 2.79, "that_plane's_buckling_A": 0.27, "outermost_non-metals'_heights_beyond_those_cations_A": {"O": [1.15, 1.19, 1.23, 1.34, 1.36, 1.48]}, "contacts_from_the_film_to_the_electrode": [{"pair": "O–Mo", "per_nm2": 18.9, "shortest_and_mean_A": [2.07, 2.19]}, {"pair": "Zr–Mo", "per_nm2": 13.9, "shortest_and_mean_A": [2.94, 3.41]}, {"pair": "Hf–Mo", "per_nm2": 12.6, "shortest_and_mean_A": [2.95, 3.42]}], "Bader_charge_of_the_electrode's_nearer_half_e_per_nm2": 3.1, "outermost_non-metals'_mean_Bader_charges_e": {"O": -1.25}, "search": "PET-MAD relaxed 192 structures, and DFT tried 4. In J/m² over the chosen one they had 0.00, 0.04, 0.14, 0.15 in r²SCAN+rVV10, roughly, and 0.00, 0.05, 0.10, 0.11 on PET-MAD."}, "top": {"outermost_cations_to_the_electrode's_first_plane_A": 2.78, "that_plane's_buckling_A": 0.36, "outermost_non-metals'_heights_beyond_those_cations_A": {"O": [1.12, 1.44, 1.47, 1.48, 1.51, 1.56]}, "contacts_from_the_film_to_the_electrode": [{"pair": "O–Mo", "per_nm2": 21.5, "shortest_and_mean_A": [2.03, 2.12]}, {"pair": "Sn–Mo", "per_nm2": 16.4, "shortest_and_mean_A": [2.79, 3.15]}], "this_face_has_reacted": "The electrode took 3 of the film's O in each cell, against 6 of its cations in a plane.", "Bader_charge_of_the_electrode's_nearer_half_e_per_nm2": 5.81, "outermost_non-metals'_mean_Bader_charges_e": {"O": -1.16}, "search": "PET-MAD relaxed 192 structures, and DFT tried 4. In J/m² over the chosen one they had 0.00, 0.07, 0.13, 0.18 in r²SCAN+rVV10, roughly, and 0.00, 0.14, 0.15, 0.18 on PET-MAD."}}, "r²SCAN+rVV10_structure": {"formula": "O96Hf21Zr21Sn6Mo55", "cell_A": [[5.245, 0.0, 0.0], [0.005, 15.105, 0.0], [0.426, 5.571, 31.883]], "only_these_atoms_are_printed": "those from 0.7 Å inside the outermost cations' planes to 3.7 Å outside", "atoms_x_y_z_A": "Mo 3.40 13.16 -2.95; Mo 0.67 14.71 -2.93; Mo 2.10 6.35 -2.89; Mo 4.91 5.02 -2.85; Mo 3.87 10.63 -2.85; Mo 2.43 3.53 -2.74; Mo 0.96 11.88 -2.74; Mo 1.52 9.34 -2.72; Mo 2.98 0.81 -2.70; Mo 5.19 2.12 -2.68; Mo 4.36 7.67 -2.68; O 1.33 4.99 -1.48; O 3.37 9.19 -1.36; O 4.13 3.72 -1.34; O 0.72 13.47 -1.23; O 3.31 14.32 -1.19; O 0.63 8.34 -1.15; Hf 5.06 14.99 -0.05; Zr 2.44 7.66 -0.03; Zr 2.42 12.71 -0.03; Hf 5.07 10.00 -0.01; Zr 2.57 2.54 0.03; Hf 5.12 5.00 0.09; O 0.79 1.59 0.62; O 3.40 5.99 0.68; O 3.40 11.03 0.69; Sn 5.20 7.52 17.58; Sn 0.10 12.50 17.59; Sn 2.74 0.04 17.61; Sn 2.68 5.16 17.61; Sn 2.63 10.13 17.61; Sn 5.23 2.66 17.80; O 4.79 4.57 18.75; O 0.19 14.60 19.07; O 2.27 8.04 19.10; O 2.10 3.66 19.11; O 4.72 9.38 19.14; O 2.97 13.30 19.19; Mo 4.47 1.08 20.19; Mo 0.52 7.81 20.30; Mo 0.81 5.17 20.31; Mo 1.88 14.78 20.35; Mo 3.22 6.60 20.36; Mo 3.79 3.71 20.42; Mo 4.71 13.31 20.47; Mo 3.02 9.32 20.48; Mo 1.49 2.31 20.51; Mo 0.09 10.73 20.54; Mo 2.37 11.91 20.55"}}, "polarised_downwards": {"outcome": "It stays polar, with 81% of the bulk's polarisation across its middle.", "between_the_outermost_cation_planes_A": 17.71, "barriers_at_the_bottom_and_top_eV": {"HSE06's edges on r²SCAN+rVV10's line-up": {"for_electrons": [1.92, 2.8], "for_holes": [3.83, 2.95]}, "r²SCAN+rVV10": {"for_electrons": [1.5, 2.38], "for_holes": [3.1, 2.21]}, "PBEsol": {"for_electrons": [1.27, 2.12], "for_holes": [2.76, 1.91]}, "LDA": {"for_electrons": [1.21, 2.09], "for_holes": [2.76, 1.88]}, "RPBE": {"for_electrons": [1.33, 2.18], "for_holes": [2.8, 1.96]}, "PBEsol_on_a_finer_k-mesh": {"for_electrons": [1.29, 2.13], "for_holes": [2.73, 1.89]}}, "upward_field_in_the_film_MV_per_cm": {"r²SCAN+rVV10": 5.0, "PBEsol": 4.8, "LDA": 5.0, "RPBE": 4.8}, "r²SCAN+rVV10_in_the_middle": {"upward_polarisation_of_its_structure_at_no_field_uC_per_cm2": -44.2, "upward_displacement_field_uC_per_cm2": -41.9, "strain_across_the_film_percent": 0.2}, "r²SCAN+rVV10_cation_planes_from_the_bottom": {"height_A": [0.0, 2.51, 5.04, 7.57, 10.11, 12.64, 15.19, 17.71], "cations'_offset_above_their_layer's_anions_A": [null, -0.23, -0.24, -0.24, -0.24, -0.24, -0.21, null], "that_offset_in_the_bulk_A": [-0.29, -0.29, -0.29, -0.29, -0.29, -0.29, -0.29, -0.29], "states_at_the_Fermi_level_per_eV_and_cation": [0.16, 0.0075, 0.00057, 4.3e-05, 5.1e-05, 0.00055, 0.0053, 0.063], "cations'_mean_Bader_charge_e": [2.31, 2.66, 2.67, 2.67, 2.67, 2.67, 2.67, 1.79]}, "r²SCAN+rVV10_interfaces": {"bottom": {"outermost_cations_to_the_electrode's_first_plane_A": 2.61, "that_plane's_buckling_A": 0.29, "outermost_non-metals'_heights_beyond_those_cations_A": {"O": [0.32, 0.39, 0.54, 0.89, 0.91, 1.08]}, "contacts_from_the_film_to_the_electrode": [{"pair": "O–Mo", "per_nm2": 11.4, "shortest_and_mean_A": [2.1, 2.17]}, {"pair": "Hf–Mo", "per_nm2": 13.9, "shortest_and_mean_A": [2.8, 3.32]}, {"pair": "Zr–Mo", "per_nm2": 13.9, "shortest_and_mean_A": [2.81, 3.21]}], "the_film_is_reconstructed_here": "Its atoms under the outermost cations lie up to 1.2 Å from the bulk's sites.", "Bader_charge_of_the_electrode's_nearer_half_e_per_nm2": 0.55, "outermost_non-metals'_mean_Bader_charges_e": {"O": -1.26}, "search": "PET-MAD relaxed 192 structures, and DFT tried 4. In J/m² over the chosen one they had 0.17, 0.00, 0.04, 0.03 in r²SCAN+rVV10, roughly, and -0.03, 0.00, 0.01, 0.01 on PET-MAD."}, "top": {"outermost_cations_to_the_electrode's_first_plane_A": 2.81, "that_plane's_buckling_A": 0.33, "outermost_non-metals'_heights_beyond_those_cations_A": {"O": [1.28, 1.53, 1.54, 1.6, 1.63, 1.65]}, "contacts_from_the_film_to_the_electrode": [{"pair": "O–Mo", "per_nm2": 21.5, "shortest_and_mean_A": [1.98, 2.09]}, {"pair": "Sn–Mo", "per_nm2": 16.4, "shortest_and_mean_A": [2.81, 3.2]}], "this_face_has_reacted": "The electrode took 2 of the film's O in each cell, against 6 of its cations in a plane.", "Bader_charge_of_the_electrode's_nearer_half_e_per_nm2": 6.22, "outermost_non-metals'_mean_Bader_charges_e": {"O": -1.12}, "search": "PET-MAD relaxed 192 structures, and DFT tried 4. In J/m² over the chosen one they had 0.04, 0.00, 0.08, 0.11 in r²SCAN+rVV10, roughly, and -0.00, 0.00, 0.03, 0.07 on PET-MAD."}}, "r²SCAN+rVV10_structure": {"formula": "O96Sn6Hf21Zr21Mo55", "cell_A": [[5.245, 0.0, 0.0], [0.005, 15.105, 0.0], [1.809, -0.958, 31.809]], "only_these_atoms_are_printed": "those from 0.7 Å inside the outermost cations' planes to 3.7 Å outside", "atoms_x_y_z_A": "Mo 2.85 0.67 -2.74; Mo 0.00 2.04 -2.72; Mo 1.29 8.90 -2.66; Mo 1.63 6.19 -2.64; Mo 0.93 11.64 -2.63; Mo 2.26 3.40 -2.62; Mo 4.00 7.53 -2.61; Mo 3.86 10.29 -2.60; Mo 4.62 4.89 -2.55; Mo 0.56 14.40 -2.50; Mo 3.26 12.94 -2.45; O 4.04 1.20 -1.08; O 3.69 3.78 -0.91; O 3.85 8.88 -0.89; O 1.22 8.98 -0.54; O 0.67 14.42 -0.39; O 3.27 13.29 -0.32; Zr 2.53 10.39 -0.12; Zr 2.47 5.24 -0.12; Hf 5.21 7.54 -0.09; Hf 5.17 12.58 -0.01; Zr 2.55 0.05 0.08; Hf 5.00 2.58 0.27; Sn 0.12 5.03 17.58; Sn 0.15 0.05 17.72; Sn 0.25 10.06 17.72; Sn 2.80 12.53 17.74; Sn 2.82 7.53 17.74; Sn 2.70 2.41 17.74; O 4.67 6.40 18.99; O 1.84 5.23 19.23; O 2.92 14.82 19.24; O 3.64 9.45 19.31; O 0.45 13.40 19.34; O 4.80 3.90 19.36; Mo 1.92 1.21 20.34; Mo 0.89 6.73 20.44; Mo 4.62 14.88 20.44; Mo 0.20 9.52 20.48; Mo 3.62 5.28 20.49; Mo 2.67 10.80 20.52; Mo 2.21 13.41 20.52; Mo 3.03 8.01 20.57; Mo 1.27 3.83 20.60; Mo 4.13 2.48 20.66; Mo 5.10 12.07 20.68"}}, "notes_on_the_results": {"doubts": ["With the film polarised upwards, the top face reacted in the search and isn't abrupt, as the electrode took 3 of the film's O in each cell, against 6 of its cations in a plane.", "With the film polarised downwards, the top face reacted in the search and isn't abrupt, as the electrode took 2 of the film's O in each cell, against 6 of its cations in a plane."]}, "run_times": ["r²SCAN+rVV10 relaxation of the film's bulk crystal in VASP (12 atoms): 974 s on 32 vCPUs (AMD EPYC).", "r²SCAN+rVV10, PBEsol, LDA, RPBE, TASK band edges of the film's bulk crystal in VASP (12 atoms): 110 s on 32 vCPUs (AMD EPYC).", "HSE06 band edges of the film's bulk crystal in VASP (12 atoms): 2,856 s on 32 vCPUs (AMD EPYC).", "r²SCAN+rVV10 Berry phases and PBEsol optical permittivity of the film's bulk crystal in VASP (12 atoms): 1,084 s on 32 vCPUs (AMD EPYC).", "r²SCAN+rVV10 relaxation of an electrode's bulk crystal in VASP (2 atoms): 164 s on 16 vCPUs (AMD EPYC).", "search for an interface's structure with the learned potential PET-MAD, 4 runs (127 atoms): 796 to 1,125 s each on 32 vCPUs (AMD EPYC).", "first relaxation of a capacitor with the learned potential PET-MAD, 18 runs (163 to 199 atoms): 15 to 30 s each on 8 vCPUs (AMD EPYC).", "r²SCAN+rVV10 relaxation of a capacitor in VASP, with steps from PET-MAD, 19 runs (163 to 199 atoms): 1,521 to 6,055 s each on 32 vCPUs (AMD EPYC, Intel Xeon).", "r²SCAN+rVV10 single point of a capacitor in VASP, with Bader charges by critic2, 3 runs (199 atoms): 1,459 to 2,092 s each on 32 vCPUs (AMD EPYC, Intel Xeon).", "PBEsol, LDA, RPBE single points of a capacitor in VASP, 3 runs (199 atoms): 1,834 to 2,089 s each on 32 vCPUs (AMD EPYC, Intel Xeon).", "PBEsol single point of a capacitor in VASP, 3 runs (199 atoms): 1,332 to 1,996 s each on 32 vCPUs (AMD EPYC).", "r²SCAN+rVV10 single point of a capacitor with spin in VASP, 3 runs (199 atoms): 3,345 to 4,545 s each on 32 vCPUs (AMD EPYC, Intel Xeon).", "single points of a capacitor in VASP, with no result, 2 runs: 2,269 to 2,499 s each on 32 vCPUs (Intel Xeon).", "r²SCAN+rVV10 band edges and Berry phase of a crystal that repeats the film's middle in VASP, 3 runs (12 atoms): 83 to 90 s each on 32 vCPUs (AMD EPYC, Intel Xeon).", "TASK single point of a capacitor in VASP (199 atoms): 3,344 s on 32 vCPUs (AMD EPYC)."]}